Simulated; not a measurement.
{"formula": "Ba2Ir2Si2B", "space_group": "C2/m", "property": "optical response and colour of a metal", "method": {"name": "r²SCAN", "program": "dft", "known_error": "In our tests on 21 metals, its reflectance near 633 nm missed the measured one by 4 percentage points in the median, but by 19 to 28 in copper, TiN and AuAl₂, and in an earlier test by 38 in VN."}, "notes": ["The spectrum is that of independent particles, without local fields or spin–orbit coupling. The free electrons' damping isn't calculated, but taken as 0.1 eV. The transitions between bands are smeared by 0.1 eV, and their lifetimes, which would smooth peaks and dips, are left out.", "A reflectance is a flat surface's at normal incidence, and the colour is that of its mirror reflection in daylight. They and ε are means over polarisations. The film is free-standing and has that mean ε, and the sunlight is AM1.5G. The sphere is far smaller than the wavelength, and a value for a range is a mean over photon energy. The dip is the lowest clear local minimum from 390 to 750 nm, and its place is only rough.", "The lowest plasmon is taken as the first energy at which ε₁ rises through zero with an ε₂ under 2, or under 5 if that zero is sharp. The strongest peak of energy loss can lie far higher. Over 8 eV ε₁ often grazes zero, so the plasmon can be many eV wide, and another zero could have counted. Its energy hasn't been tested against measurement."], "structure": {"cell": {"a": 11.763, "b": 4.232, "c": 7.838, "beta": 125.04}, "sites": [["Ba", "4i", 0.4385, 0, 0.6731], ["Ir", "4i", 0.1878, 0, 0.0675], ["Si", "4i", 0.2092, 0, 0.7829], ["B", "2a", 0, 0, 0]], "relaxed_in": "r²SCAN", "starting_structure": "a calculated one from the Alexandria database"}, "values": {"unscreened_plasma_energy_of_free_electrons_eV": 3.19, "least_unscreened_plasma_energy_over_polarisations_eV": 1.9, "polarisation_of_plasmon_and_onset": "in the direction in which the crystal conducts best", "lowest_plasmon_eV": 12.28, "interband_onset_eV": null, "reflectance_percent": {"450 nm": 37, "550 nm": 35, "633 nm": 39, "650 nm": 39}, "permittivity_at_633_nm": {"ε1": 5.1, "ε2": 11}, "dip_in_reflectance": {"wavelength_nm": 520, "reflectance_percent": 34}, "interband_ε2": {"0.5 eV": 11, "0.75 eV": 16, "1 eV": 15, "1.25 eV": 13, "1.5 eV": 11, "2 eV": 11, "3 eV": 10, "5 eV": 6.9}, "colour_CIELAB": {"L*": 66, "a*": 5, "b*": -2, "C*": 6}, "sunlight_absorbed_by_an_opaque_piece_percent": 58, "daylight_through_a_10_nm_film_percent": 40, "width_of_hyperbolic_range_eV": 0.15, "absorption_of_a_small_sphere_in_water_um2_per_um3": {"400 to 700 nm": 16, "700 to 1350 nm": 8.6}, "mean_interband_ε2_from_800_to_2500_nm": 14}, "ground_state": {"method": "r²SCAN", "program": "dft", "energy_above_hull_meV_per_atom": 37, "magnetic_order": "none"}, "notes_on_the_results": {"notes": ["The free electrons' plasma energy is 3.19 eV (4.3 along b, 2.9 perpendicular to the bc plane and 1.9 along c). The plasmon is given for light polarised in the direction in which the crystal conducts best. That polarisation's ε₁ first rises through zero at 1.13 eV, but with an ε₂ of 13 that is too damped to count as a plasmon. The lowest zero that is sharp, or has little loss, is the plasmon at 12.28 eV.", "Up to 8 eV, the mean ε₂ of the transitions between bands has local peaks of 16 at 0.8 eV and 11 at 2.8 eV. For light polarised in the direction in which the crystal conducts best, the ε₂ of the transitions between bands is already over 1 at 0.3 eV, the lowest energy that is looked at, so no onset is given. A clear window, in which it stays under 1 just above the plasmon, is looked for only where the plasmon lies under 5 eV.", "At 633 nm, depending on the polarisation, the reflectance runs from 33 to 42%, a contrast of 9 points.", "The absorption of a small sphere of it in water has no strong, clear peak between 0.5 and 5 eV, but rises to 58 μm² per μm³ by 5 eV. The sphere's plasmon needs ε₁ near −3.5 and a small ε₂.", "From 0.56 eV to 0.71 eV the crystal is hyperbolic: ε₁ is negative for one polarisation and positive for another, and in both larger in size than ε₂. The loss matters least at 0.63 eV, where ε is −25 + 16i along b and 13 + 8.8i at 18° from c. Its lower end is set by the positive ε₁, and just beyond it ε is 8.5 + 8.9i at 11° from c. Its upper end is set by the negative ε₁, and just beyond it ε is −16 + 16i along b."]}, "run_times": {"this_property": ["r²SCAN single point with independent-particle optics (7 atoms, 400 k-points, 200-point k-mesh for the optics, 100 bands, k·p interpolation between the k-points): 2.7 min on 4 vCPUs (Intel Xeon)."]}}